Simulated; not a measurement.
{"formula": "C32H28Cl2CuN4", "space_group": "P-1", "property": "relaxed structure and formation energy", "method": {"name": "r²SCAN+rVV10", "program": "dft", "known_error": "On molecular and organic crystals with hydrogen in our tests, none with a Hubbard U, it put 14 formation energies 0.1 eV per atom below their measured enthalpies, and made volumes 5% too small, on average. Its competing phases and elements may have used any of our builds. Put on one zero, their energies agreed within 0.13 meV per atom in nine of ten, but about one magnetic run in fifty ended in another state."}, "notes": ["The hull is built from a list of measured and predicted phases of these elements, in the same method. Most of those were relaxed by a learned potential and then loosely by DFT, which in a few left the potential's cell as it was.", "In our tests the cohesive energies of 22 transition metals missed by 0.4 eV per atom on average, and a compound carries its elements' errors in proportion.", "The formation energy leaves out zero-point energy, which matters with so much hydrogen.", "The cohesive energy is relative to free atoms, and not to free molecules.", "An organic compound can lie far above the hull and still keep, since its bonds change only over high barriers.", "The groups are judged by their atoms' distances, and leave out bonds to metals.", "A label such as N1 counts that element's sites, in the structure's order.", "The formation energy is relative to N₂ molecules, H₂ molecules, fcc Cu, graphite and Cl₂ molecules.", "Our list of phases has no other structure of this formula, so none was compared.", "r²SCAN binds monovalent Cu in halides too weakly against divalent Cu and the metal, by 0.3 to 0.5 eV for each Cu atom in our tests against measurement. So it makes the real CuCl, CuBr and CuI unstable, and halides with less Cu too stable.", "Without a U, the gap in r²SCAN+rVV10 of a compound with moments on an open d shell can be several times too narrow.", "r²SCAN+rVV10 can choose the wrong magnetic order, or give one to a crystal that really has none."], "caution": "Some of these results are doubtful; see the notes after them.", "structure": {"cell": {"a": 5.901, "b": 7.276, "c": 15.465, "alpha": 101.86, "beta": 96.67, "gamma": 93.99}, "sites": [["N", "2i", 0.1992, 0.2005, 0.0838], ["N", "2i", 0.4864, 0.4185, 0.1346], ["H", "2i", 0.016, 0.9128, 0.5755], ["H", "2i", 0.1103, 0.6557, 0.2931], ["H", "2i", 0.1478, 0.3831, 0.5288], ["H", "2i", 0.1739, 0.4804, 0.8141], ["H", "2i", 0.198, 0.8381, 0.448], ["H", "2i", 0.2573, 0.2328, 0.3427], ["H", "2i", 0.2467, 0.8799, 0.8893], ["H", "2i", 0.2466, 0.4988, 0.9295], ["H", "2i", 0.2383, 0.5705, 0.6824], ["H", "2i", 0.343, 0.3126, 0.8517], ["H", "2i", 0.4051, 0.0443, 0.6511], ["H", "2i", 0.442, 0.2684, -0.0007], ["H", "2i", 0.433, 0.1794, 0.4622], ["H", "2i", 0.5191, 0.0265, 0.8084], ["Cu", "1a", 0, 0, 0], ["C", "2i", 0.0242, 0.1879, 0.2213], ["C", "2i", 0.0676, 0.9046, 0.6442], ["C", "2i", 0.0863, 0.1779, 0.3104], ["C", "2i", 0.1889, 0.2694, 0.173], ["C", "2i", 0.1949, 0.888, 0.8205], ["C", "2i", 0.2715, 0.6455, 0.3325], ["C", "2i", 0.2859, 0.9782, 0.6863], ["C", "2i", 0.3074, 0.4599, 0.8651], ["C", "2i", 0.3099, 0.3729, 0.5677], ["C", "2i", 0.3219, 0.7488, 0.4196], ["C", "2i", 0.3495, 0.9691, 0.7747], ["C", "2i", 0.3676, 0.4093, 0.2054], ["C", "2i", 0.3599, 0.4778, 0.6546], ["C", "2i", 0.3791, 0.2923, 0.0631], ["C", "2i", 0.4296, 0.5293, 0.2947], ["C", "2i", 0.4694, 0.2601, 0.5302], ["Cl", "2i", 0.1595, 0.7777, 0.0683]], "relaxed_in": "r²SCAN+rVV10", "before_relaxation": {"source": "a measured one from the Crystallography Open Database", "space_group": "P-1", "cell": {"a": 5.894, "b": 7.521, "c": 15.727, "alpha": 103.04, "beta": 96.06, "gamma": 94.49}, "sites": [["N", "2i", 0.1975, 0.2, 0.0851], ["N", "2i", 0.4815, 0.4201, 0.1362], ["H", "2i", 0.0246, 0.9159, 0.5899], ["H", "2i", 0.1344, 0.6515, 0.2996], ["H", "2i", 0.1807, 0.3829, 0.5348], ["H", "2i", 0.1967, 0.4695, 0.8185], ["H", "2i", 0.2157, 0.8223, 0.4429], ["H", "2i", 0.2308, 0.2201, 0.3366], ["H", "2i", 0.2431, 0.8802, 0.876], ["H", "2i", 0.2597, 0.4846, 0.9194], ["H", "2i", 0.2635, 0.5586, 0.6778], ["H", "2i", 0.3519, 0.3313, 0.8505], ["H", "2i", 0.3901, 0.0353, 0.6583], ["H", "2i", 0.4205, 0.2768, 0.0099], ["H", "2i", 0.4429, 0.1939, 0.4743], ["H", "2i", 0.4994, 0.015, 0.8018], ["Cu", "1a", 0, 0, 0], ["C", "2i", 0.0216, 0.186, 0.2218], ["C", "2i", 0.0687, 0.9087, 0.6474], ["C", "2i", 0.0845, 0.1731, 0.3085], ["C", "2i", 0.1885, 0.2677, 0.1745], ["C", "2i", 0.1984, 0.8866, 0.8183], ["C", "2i", 0.2715, 0.6429, 0.3328], ["C", "2i", 0.2879, 0.9801, 0.6882], ["C", "2i", 0.3141, 0.4556, 0.863], ["C", "2i", 0.319, 0.377, 0.568], ["C", "2i", 0.3208, 0.7461, 0.4186], ["C", "2i", 0.3528, 0.9683, 0.774], ["C", "2i", 0.3624, 0.4063, 0.2063], ["C", "2i", 0.3686, 0.4821, 0.6538], ["C", "2i", 0.3748, 0.2948, 0.0658], ["C", "2i", 0.4253, 0.5266, 0.2961], ["C", "2i", 0.4754, 0.2635, 0.5318], ["Cl", "2i", 0.1596, 0.7871, 0.0636]]}}, "values": {"formation_energy_eV_per_atom": -0.051, "energy_above_hull_meV_per_atom": 186, "cohesive_energy_eV_per_atom": 5.1, "band_gap_eV": 1.53, "gap_is_direct": false, "least_direct_gap_eV": 1.73, "density_g_per_cm3": 1.56, "volume_Å3_per_atom": 9.59, "magnetic_order": "ferromagnetic", "kind_of_order_is_decided_in_this_method": false, "net_moment_μB_per_formula_unit": 1.0, "covalent_groups_of_non_metals_per_formula_unit": {"C16H14N2": 2}, "dimensions_of_bonding": 0, "is_polar": false, "nearest_neighbours_Å": {"H–C": 1.08, "N–C": 1.32, "C–C": 1.38, "N–Cu": 1.95, "Cu–Cl": 2.3}, "neighbours": {"N1": "2 C at 1.32 and 1.38 Å (107° apart) and 1 Cu at 1.95 Å", "N2": "3 C (1 at 1.34, 1 at 1.38 and 1 at 1.45 Å)", "H1, H2, H3, H4, H5, H6, H7, H8, H9, H10, H11, H12, H13 and H14": "1 C at 1.08 to 1.09 Å", "Cu": "2 N at 1.95 Å (180° apart) and 2 Cl at 2.30 Å [CuN₂Cl₂ square]", "C1 and C15": "3 C at 1.40 to 1.47 Å", "C2, C3, C5, C6, C7, C9, C10, C11, C13 and C16": "1 H at 1.08 to 1.09 Å and 2 C at 1.39 to 1.40 Å (C–C–C 120 to 121°)", "C4 and C12": "1 N at 1.38 Å and 2 C at 1.38 to 1.47 Å", "C8": "3 H at 1.09 Å and 1 N at 1.45 Å", "C14": "1 H at 1.08 Å and 2 N at 1.32 and 1.34 Å (N–C–N 111°)", "Cl": "1 Cu at 2.30 Å"}, "lowest_mixture_of_other_formulas": [{"formula": "C", "share_of_atoms": 0.425}, {"formula": "CH4", "space_group": "I-43m", "share_of_atoms": 0.261, "formation_energy_eV_per_atom": -0.258, "structure_is_from": "the Materials Project"}, {"formula": "NH4Cl", "space_group": "P-43m", "share_of_atoms": 0.179, "formation_energy_eV_per_atom": -0.706, "structure_is_from": "the Materials Project"}, {"formula": "NH3", "space_group": "P2_13", "share_of_atoms": 0.119, "formation_energy_eV_per_atom": -0.365, "structure_is_from": "the Materials Project"}, {"formula": "Cu", "share_of_atoms": 0.015}], "energy_above_that_mixture_meV_per_atom": 186}, "measured": ["Measured at 100 K: a = 5.894 Å, b = 7.521 Å, c = 15.727 Å, α = 103.04°, β = 96.06° and γ = 94.49° (Kounavi et al., CrystEngComm, 2015; COD 7221845). The relaxed volume is 4.3% smaller. In the measured cell, the relaxed fractional coordinates put every atom but H within 0.12 Å of its measured place, and every H within 0.23 Å. A measured place of H is often rough, above all where it was found with X-rays, which hardly see H and put it too near the atom that it is bonded to."], "notes_on_the_results": {"notes": ["DFT reaches this structure both by itself and after a learned potential has taken the relaxation's first steps. No distortion of lower symmetry was looked for, except any that an order of spins or orbitals brings, so the crystal may be unstable against one.", "The lowest orders that were compared lie within 1 meV per magnetic atom of each other, so in this method the crystal would order only below about 10 K, if at all, unless other pairs of spins couple more strongly.", "The strongest bonds, judged by their lengths, form separate CuC₃₂N₄H₂₈Cl₂ groups, and the shortest contact between those is H–H at 2.13 Å. Between atoms other than H it is N–C at 3.15 Å.", "The magnetic order is undecided, since the lowest states are too close to rank with confidence.", "The band gap runs from the top of the valence bands at the zone-boundary point k = (0, 0.5, −0.5) in the majority spin to the bottom of the conduction bands at a point near k = (0.4, −0.2, 0.17) in the other. The least direct gap within one spin lies at the zone-boundary point k = (0.5, 0, 0). Here k is in the reciprocal axes of the conventional cell."]}, "run_times": {"relaxation_and_ground_state": ["The learned potential PET-MAD, first guess at the structure, which DFT may not use (67 atoms): 60 s on 4 vCPUs (AMD EPYC).", "r²SCAN+rVV10 single point, 15 runs: from 9 s (67 atoms, 12 k-points, light settings) to 21 s (67 atoms, 18 k-points, spin-polarised) on 16 vCPUs, summing to 3.9 min.", "r²SCAN+rVV10 relaxation, 5 runs (spin-polarised): from 21 s (67 atoms, 18 k-points, 2 steps) to 77 s (67 atoms, 18 k-points, 12 steps) on 16 vCPUs, summing to 4.0 min.", "r²SCAN+rVV10 single point with band energies, 2 runs (67 atoms, 64 k-points, spin-polarised): 61 s (bands at 60 k-points) and 78 s (bands at 82 k-points) on 16 vCPUs (AMD EPYC).", "Together these used 2.8 vCPU-hours."]}}